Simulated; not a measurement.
{"material": "amorphous As₁₈Se₄₃S₃₉", "nominal_atomic_percent": {"As": 18.0, "S": 39.0, "Se": 43.0}, "how_its_cells_were_made": "A learned potential (a NEP) cooled 6 melts of about 100 atoms (starting temperature 1200 K) at 0.7 K/ps, under 0.3 GPa, and another, PET-MAD, annealed them. VASP, in r²SCAN+rVV10 without spin, then relaxed each glass's atoms and volume at 0 K. The melts were cooled under a load, which was chosen to bring six trial glasses near their measured densities. So fast a quench leaves more disorder than a real glass has, and the composition may really crystallise or unmix.", "cell": "Number 1 of 6. One cell's values scatter about the glass's.", "atoms_in_the_cell": {"As": 18, "S": 39, "Se": 43}, "structure": {"method": "A learned potential's quench, last relaxed in r²SCAN+rVV10 by our DFT code.", "cubic_cell_side_angstrom": 14.284, "positions_angstrom": {"As": [[10.44, 3.92, 2.27], [12.66, 1.09, 5.48], [12.62, 3.83, 10.63], [7.33, 12.04, 1.46], [4.93, 4.81, 0.34], [9.63, 0.51, 2.37], [4.04, 1.37, 3.98], [4.73, 6.8, 3.2], [2.27, 4.83, 2.61], [6.68, 13.7, 12.79], [2.8, 12.79, 3.65], [9.2, 12.95, 10.29], [7.32, 7.61, 13.72], [13.06, 8.66, 0.55], [2.84, 3.83, 9.12], [0.7, 1.41, 2.4], [0.05, 12.47, 13.87], [9.69, 6.06, 11.1]], "S": [[13.28, 0.2, 14.04], [3.76, 14.27, 2.2], [8.47, 5.05, 4.79], [6.02, 2.55, 12.31], [3.07, 6.84, 1.68], [13.48, 3.07, 2.41], [10.67, 2.68, 10.89], [0.19, 9.7, 9.6], [13.99, 13.62, 7.98], [1.64, 7.75, 12.95], [3.49, 3.34, 1.32], [8.95, 10.95, 5.96], [8.27, 9.16, 12.33], [2.15, 13.36, 13.89], [6.22, 5.46, 2.07], [4.94, 0.85, 12.79], [8.74, 3.33, 3.69], [9.24, 11.95, 0.22], [1.58, 2.22, 10.09], [14.2, 11.56, 1.71], [2.82, 12.54, 12.11], [4.12, 10.98, 3.21], [10.04, 5.34, 6.08], [7.49, 11.57, 9.7], [2.35, 9.62, 12.55], [4.09, 6.81, 8.38], [1.93, 2.3, 4.15], [6.64, 3.35, 14.09], [3.63, 5.2, 4.4], [10.49, 12.77, 1.62], [3.9, 13.83, 5.37], [12.97, 3.92, 12.89], [6.54, 8.95, 1.1], [8.22, 6.69, 9.49], [2.17, 6.96, 7.79], [10.21, 2.12, 0.88], [5.87, 11.98, 14.0], [0.69, 9.72, 1.18], [6.95, 3.5, 8.75]], "Se": [[5.73, 12.45, 10.7], [5.49, 9.18, 11.02], [5.31, 7.28, 12.43], [11.8, 6.02, 9.97], [11.71, 0.72, 10.7], [9.99, 3.59, 7.48], [0.77, 4.59, 12.69], [6.0, 9.28, 6.79], [0.48, 0.97, 6.75], [8.71, 0.59, 8.9], [12.76, 6.55, 3.6], [9.35, 5.3, 0.61], [13.63, 14.09, 3.48], [7.38, 0.2, 1.59], [5.11, 0.15, 9.21], [10.77, 11.66, 8.97], [5.52, 6.97, 6.66], [0.83, 11.93, 6.94], [14.26, 7.72, 4.83], [3.89, 10.27, 6.75], [10.03, 9.08, 5.53], [13.93, 11.47, 10.75], [10.25, 8.25, 11.98], [11.48, 14.02, 12.85], [13.43, 10.05, 4.52], [13.49, 6.44, 1.35], [5.74, 3.64, 6.92], [1.29, 4.86, 7.6], [2.03, 2.64, 12.22], [8.07, 8.32, 2.67], [10.44, 12.35, 6.77], [12.21, 2.86, 7.5], [6.63, 5.27, 10.06], [1.39, 13.09, 10.51], [3.87, 2.33, 7.5], [13.74, 7.85, 12.64], [3.21, 9.39, 10.5], [13.81, 10.09, 7.48], [11.33, 9.74, 3.66], [6.85, 14.13, 7.7], [9.85, 7.46, 1.42], [12.92, 3.3, 4.61], [3.01, 9.7, 4.63]]}}, "density": {"method": "The volume that VASP's r²SCAN+rVV10 gave after the learned potential's quench.", "known_error": "It was about 4% under the measured density in 32 chalcogenide glasses and films.", "g_per_cm3": 3.42}, "thermal_conductivity": {"method": "Calculated by the harmonic theory of Allen and Feldman, in r²SCAN+rVV10 without spin, by our plane-wave PAW DFT code. That relaxed the cell's atoms again at its volume, to 0.003 eV/Å, and found its force constants by perturbation theory, at 300 eV and Γ. They were interpolated to 4×4×4 wavevectors, with the long-ranged forces of the Born charges. A mode's diffusivity sums its couplings to the others by the heat flux, and we gave that sum's delta function a Gaussian's standard deviation of 0.47 meV, which is four spacings of the lower half of the modes. The modes have Bose–Einstein statistics, and the structure is frozen at every temperature. Anharmonicity, the long free paths of sound waves, any electrons' heat and a film's interfaces are left out.", "known_error": "It usually reads low, and it failed its check on changes. For about 35 chalcogenide glasses and films at room temperature, it gave a median of about 0.75 of the measured value, and 0.6 to 1.15 for eight in ten. Most bulk selenides read about 0.7, as did Ge₂Sb₂Te₅, the best-measured film, while one laboratory's films and two Te-rich glasses mostly read high. It followed the changes among bulk Ge–Ga–Se glasses, but among like tellurides it did worse than assuming none. Other temperatures are unchecked, and many such glasses soften or crystallise below 600 K.", "cautions": ["Some of these results are doubtful; see the notes after them."], "at_300_k_w_per_m_k": 0.125, "along_x_y_and_z_at_300_k_w_per_m_k": [0.121, 0.127, 0.128], "by_temperature_w_per_m_k": {"100 K": 0.115, "150 K": 0.121, "200 K": 0.123, "250 K": 0.125, "300 K": 0.125, "400 K": 0.126, "500 K": 0.127, "600 K": 0.127}, "notes_on_the_results": {"cautions": ["In this cell, some interpolated modes away from Γ are imaginary, and are left out."]}}, "dielectric_response": {"method": "Perturbation theory in r²SCAN+rVV10 by our DFT code, on one shifted k-point, with the ions' part from the harmonic modes at Γ. One soft mode can dominate that part in a cell.", "known_error": "These weren't checked against measurements, and defect levels in a quenched cell's gap can inflate them. In 99 chalcogenide cells the electronic constant was a median 6% above that of a method in VASP, and the static one 9%.", "electronic_dielectric_constant": 6.23, "static_dielectric_constant": 8.57, "mean_born_charges_e": {"As": 1.76, "S": -0.69, "Se": -0.11}}, "run_times": ["r²SCAN+rVV10 relaxation, perturbation theory with a field and Allen–Feldman sums in our DFT code (100 atoms): 738 s on 16 vCPUs (AMD EPYC)."]}